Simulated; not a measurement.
{"series": "Ions by the loss of X from In(NH2)X2, in the gas", "what_changes": "the ligand X", "about": "These values are gathered from the members' own records, and the series may have further members that aren't given here. A pair of members is compared in the methods that have both. The methods disagree on it if two put it in opposite orders, each by more than any stated margin, and it's otherwise too close to tell if one is within that margin. Signs are counted likewise. A percentage is null where the mean size is within the margin. Agreement between methods doesn't show that they're right.", "quantities": [{"quantity": "the threshold at 0 K of dissociative attachment, with the electron on what is lost, in eV", "methods_and_checks": ["A threshold is the least energy that an electron has to bring for the parts at rest, with no barrier or resonance calculated, and a negative one means that the step gives out energy. Single points in PySCF, in a triple-zeta basis with diffuse functions (quadruple zeta for CCSD(T)), on ωB97X-D3(BJ) structures, with a shared spin–orbit shift and, unless the value is vertical, zero-point energy. A member may never have been made. Each ion has the lowest form that any start reached. Other isomers weren't searched for, and may lie lower. Thresholds of attachment aren't checked against measurements."], "members": [{"member": "e⁻ + InH2(NH2) → InH(NH2) + H⁻ (X = H)", "ωB97M-V": 2.33, "PBE0-D3(BJ)": 2.35, "r²SCAN-D4": 2.26, "B2GP-PLYP-D3(BJ)": 2.46, "CCSD(T)": 2.35}, {"member": "e⁻ + InMe2(NH2) → InMe(NH2) + CH3⁻ (X = Me)", "ωB97M-V": 2.72, "PBE0-D3(BJ)": 2.71, "r²SCAN-D4": 2.57, "B2GP-PLYP-D3(BJ)": 2.72, "CCSD(T)": 2.69}, {"member": "e⁻ + InF2(NH2) → InF(NH2) + F⁻ (X = F)", "ωB97M-V": 1.3, "PBE0-D3(BJ)": 1.23, "r²SCAN-D4": 1.23, "B2GP-PLYP-D3(BJ)": 1.22, "CCSD(T)": 1.34}, {"member": "e⁻ + InCl2(NH2) → InCl(NH2) + Cl⁻ (X = Cl)", "ωB97M-V": 0.3, "PBE0-D3(BJ)": 0.26, "r²SCAN-D4": 0.19, "B2GP-PLYP-D3(BJ)": 0.28, "CCSD(T)": 0.33}, {"member": "e⁻ + In(NH2)(NHtBu)2 → In(NH2)(NHtBu) + NHtBu⁻ (X = NHtBu, tert-butylamido)", "ωB97M-V": 2.13, "PBE0-D3(BJ)": 2.03, "r²SCAN-D4": 1.86, "B2GP-PLYP-D3(BJ)": 2.1}], "agreement": {"margin": 0.05, "all methods": {"on_each_member's_sign": {"agree": 5, "disagree": 0}, "on_each_pair's_order": {"agree": 10, "disagree": 0}}, "PBE0-D3(BJ) against ωB97M-V": {"on_each_member's_sign": {"agree": 5, "disagree": 0}, "on_each_pair's_order": {"agree": 10, "disagree": 0}, "mean_difference": -0.04, "mean_absolute_difference_as_percent_of_the_mean_size": 2.7, "mean_absolute_difference_in_changes_between_members_as_percent_of_their_mean_size": 5.1}, "r²SCAN-D4 against ωB97M-V": {"on_each_member's_sign": {"agree": 5, "disagree": 0}, "on_each_pair's_order": {"agree": 10, "disagree": 0}, "mean_difference": -0.134, "mean_absolute_difference_as_percent_of_the_mean_size": 7.6, "mean_absolute_difference_in_changes_between_members_as_percent_of_their_mean_size": 8.2}, "B2GP-PLYP-D3(BJ) against ωB97M-V": {"on_each_member's_sign": {"agree": 5, "disagree": 0}, "on_each_pair's_order": {"agree": 10, "disagree": 0}, "mean_difference": 0.0, "mean_absolute_difference_as_percent_of_the_mean_size": 3.0, "mean_absolute_difference_in_changes_between_members_as_percent_of_their_mean_size": 7.7}, "CCSD(T) against ωB97M-V": {"on_each_member's_sign": {"agree": 4, "disagree": 0}, "on_each_pair's_order": {"agree": 6, "disagree": 0}, "mean_difference": 0.015, "mean_absolute_difference_as_percent_of_the_mean_size": 1.8, "mean_absolute_difference_in_changes_between_members_as_percent_of_their_mean_size": 2.7}}}, {"quantity": "the threshold at 0 K of dissociative ionisation, in eV", "methods_and_checks": ["A threshold is the least energy that an electron has to bring for the parts at rest, with no barrier or resonance calculated, and a negative one means that the step gives out energy. Single points in PySCF, in a triple-zeta basis with diffuse functions (quadruple zeta for CCSD(T)), on ωB97X-D3(BJ) structures, with a shared spin–orbit shift and, unless the value is vertical, zero-point energy. A member may never have been made. Each ion has the lowest form that any start reached. Other isomers weren't searched for, and may lie lower. The check that follows covers only the members that are marked as within it. On 16 measured thresholds of dissociative ionisation (of halomethanes, three hydrides and three carbonyls), ωB97M-V is off by a mean of 0.25 eV (2.1%), which passes the limit of 3% that was set beforehand, as do its trends."], "members": [{"member": "e⁻ + InH2(NH2) → InH(NH2)⁺ + H + 2 e⁻ (X = H)", "note": "InH(NH2)⁺ keeps 1 imaginary mode, of up to 73i cm⁻¹, which pushing the atoms that way didn't remove.", "ωB97M-V": 9.69, "PBE0-D3(BJ)": 9.56, "r²SCAN-D4": 9.67, "B2GP-PLYP-D3(BJ)": 9.58, "CCSD(T)": 9.72}, {"member": "e⁻ + InMe2(NH2) → InMe(NH2)⁺ + CH3 + 2 e⁻ (X = Me)", "ωB97M-V": 8.98, "PBE0-D3(BJ)": 8.84, "r²SCAN-D4": 8.75, "B2GP-PLYP-D3(BJ)": 8.87, "CCSD(T)": 9.0}, {"member": "e⁻ + InF2(NH2) → InF(NH2)⁺ + F + 2 e⁻ (X = F)", "ωB97M-V": 12.37, "PBE0-D3(BJ)": 12.21, "r²SCAN-D4": 12.37, "B2GP-PLYP-D3(BJ)": 12.34, "CCSD(T)": 12.46}, {"member": "e⁻ + InCl2(NH2) → InCl(NH2)⁺ + Cl + 2 e⁻ (X = Cl)", "ωB97M-V": 11.29, "PBE0-D3(BJ)": 11.21, "r²SCAN-D4": 11.31, "B2GP-PLYP-D3(BJ)": 11.22, "CCSD(T)": 11.3}, {"member": "e⁻ + In(NH2)(NHtBu)2 → In(NH2)(NHtBu)⁺ + NHtBu + 2 e⁻ (X = NHtBu, tert-butylamido)", "ωB97M-V": 9.09, "PBE0-D3(BJ)": 8.87, "r²SCAN-D4": 8.81, "B2GP-PLYP-D3(BJ)": 9.07}], "agreement": {"margin": 0.05, "all methods": {"on_each_member's_sign": {"agree": 5, "disagree": 0}, "on_each_pair's_order": {"agree": 9, "disagree": 0, "too_close_to_tell": 1}}, "PBE0-D3(BJ) against ωB97M-V": {"on_each_member's_sign": {"agree": 5, "disagree": 0}, "on_each_pair's_order": {"agree": 9, "disagree": 0, "too_close_to_tell": 1}, "mean_difference": -0.146, "mean_absolute_difference_as_percent_of_the_mean_size": 1.4, "mean_absolute_difference_in_changes_between_members_as_percent_of_their_mean_size": 3.5}, "r²SCAN-D4 against ωB97M-V": {"on_each_member's_sign": {"agree": 5, "disagree": 0}, "on_each_pair's_order": {"agree": 10, "disagree": 0}, "mean_difference": -0.102, "mean_absolute_difference_as_percent_of_the_mean_size": 1.1, "mean_absolute_difference_in_changes_between_members_as_percent_of_their_mean_size": 9.2}, "B2GP-PLYP-D3(BJ) against ωB97M-V": {"on_each_member's_sign": {"agree": 5, "disagree": 0}, "on_each_pair's_order": {"agree": 10, "disagree": 0}, "mean_difference": -0.068, "mean_absolute_difference_as_percent_of_the_mean_size": 0.7, "mean_absolute_difference_in_changes_between_members_as_percent_of_their_mean_size": 2.9}, "CCSD(T) against ωB97M-V": {"on_each_member's_sign": {"agree": 4, "disagree": 0}, "on_each_pair's_order": {"agree": 6, "disagree": 0}, "mean_difference": 0.0375, "mean_absolute_difference_as_percent_of_the_mean_size": 0.4, "mean_absolute_difference_in_changes_between_members_as_percent_of_their_mean_size": 2.1}}}, {"quantity": "the threshold at 0 K of dissociative attachment, with the electron on what remains, in eV", "methods_and_checks": ["A threshold is the least energy that an electron has to bring for the parts at rest, with no barrier or resonance calculated, and a negative one means that the step gives out energy. Single points in PySCF, in a triple-zeta basis with diffuse functions (quadruple zeta for CCSD(T)), on ωB97X-D3(BJ) structures, with a shared spin–orbit shift and, unless the value is vertical, zero-point energy. A member may never have been made. Each ion has the lowest form that any start reached. Other isomers weren't searched for, and may lie lower. Thresholds of attachment aren't checked against measurements."], "members": [{"member": "e⁻ + InH2(NH2) → InH(NH2)⁻ + H (X = H)", "note": "InH(NH2)⁻ keeps 1 imaginary mode, of up to 91i cm⁻¹, which pushing the atoms that way didn't remove.", "ωB97M-V": 1.57, "PBE0-D3(BJ)": 1.49, "r²SCAN-D4": 1.49, "B2GP-PLYP-D3(BJ)": 1.47, "CCSD(T)": 1.5}, {"member": "e⁻ + InMe2(NH2) → InMe(NH2)⁻ + CH3 (X = Me)", "note": "InMe(NH2)⁻ keeps 1 imaginary mode, of up to 123i cm⁻¹, which pushing the atoms that way didn't remove.", "ωB97M-V": 1.29, "PBE0-D3(BJ)": 1.24, "r²SCAN-D4": 1.03, "B2GP-PLYP-D3(BJ)": 1.18, "CCSD(T)": 1.19}, {"member": "e⁻ + InF2(NH2) → InF(NH2)⁻ + F (X = F)", "ωB97M-V": 2.24, "PBE0-D3(BJ)": 2.17, "r²SCAN-D4": 2.25, "B2GP-PLYP-D3(BJ)": 2.16, "CCSD(T)": 2.24}, {"member": "e⁻ + InCl2(NH2) → InCl(NH2)⁻ + Cl (X = Cl)", "ωB97M-V": 1.31, "PBE0-D3(BJ)": 1.32, "r²SCAN-D4": 1.31, "B2GP-PLYP-D3(BJ)": 1.2, "CCSD(T)": 1.23}, {"member": "e⁻ + In(NH2)(NHtBu)2 → In(NH2)(NHtBu)⁻ + NHtBu (X = NHtBu, tert-butylamido)", "ωB97M-V": 0.96, "PBE0-D3(BJ)": 0.86, "r²SCAN-D4": 0.69, "B2GP-PLYP-D3(BJ)": 0.94}], "agreement": {"margin": 0.05, "all methods": {"on_each_member's_sign": {"agree": 5, "disagree": 0}, "on_each_pair's_order": {"agree": 9, "disagree": 0, "too_close_to_tell": 1}}, "PBE0-D3(BJ) against ωB97M-V": {"on_each_member's_sign": {"agree": 5, "disagree": 0}, "on_each_pair's_order": {"agree": 9, "disagree": 0, "too_close_to_tell": 1}, "mean_difference": -0.058, "mean_absolute_difference_as_percent_of_the_mean_size": 4.2, "mean_absolute_difference_in_changes_between_members_as_percent_of_their_mean_size": 8.8}, "r²SCAN-D4 against ωB97M-V": {"on_each_member's_sign": {"agree": 5, "disagree": 0}, "on_each_pair's_order": {"agree": 9, "disagree": 0, "too_close_to_tell": 1}, "mean_difference": -0.12, "mean_absolute_difference_as_percent_of_the_mean_size": 8.4, "mean_absolute_difference_in_changes_between_members_as_percent_of_their_mean_size": 28.9}, "B2GP-PLYP-D3(BJ) against ωB97M-V": {"on_each_member's_sign": {"agree": 5, "disagree": 0}, "on_each_pair's_order": {"agree": 9, "disagree": 0, "too_close_to_tell": 1}, "mean_difference": -0.084, "mean_absolute_difference_as_percent_of_the_mean_size": 5.7, "mean_absolute_difference_in_changes_between_members_as_percent_of_their_mean_size": 7.4}, "CCSD(T) against ωB97M-V": {"on_each_member's_sign": {"agree": 4, "disagree": 0}, "on_each_pair's_order": {"agree": 5, "disagree": 0, "too_close_to_tell": 1}, "mean_difference": -0.0625, "mean_absolute_difference_as_percent_of_the_mean_size": 3.9, "mean_absolute_difference_in_changes_between_members_as_percent_of_their_mean_size": 10.0}}}]}